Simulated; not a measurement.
{"material": "amorphous In₆Se₉₄", "family": "selector and phase-change alloys", "design": {"base": "Se", "second": "In", "second_percent": 6, "third": null, "third_percent": 0, "fourth": null, "fourth_percent": 0}, "nominal_atomic_percent": {"In": 6.0, "Se": 94.0}, "method": "One cell of this glass, which learned potentials quenched from the melt and DFT then relaxed. One cell's values scatter about the glass's. The melts were cooled under a load, which was chosen to bring six trial glasses near their measured densities. So fast a quench leaves more disorder than a real glass has, and the composition may really crystallise or unmix. VASP then calculated the cells in r²SCAN+rVV10 at one k-point, without spin. A learned potential proposes how the ions follow a strain or a field, and directions in which it slides are pinned. That can leave one cell's modulus a fifth too high. The moduli are Voigt's averages, an upper bound. Neighbours are counted within 0.4 Å of the sum of their covalent radii but not across four-membered rings, and their means are over the atoms. The mean bond length averages each kind of bond's median. The formation energy is from the elements' crystals and molecules, with no correction. The electrons' responses are plain r²SCAN's. The spectrum is of independent electrons on a finer mesh, with the empty bands raised by HSE06's shift. Tauc's line is fitted where α is 100,000 to 400,000 per cm. The index is at 1550 nm, from that spectrum alone. The index leaves out the defects' absorption, below the Tauc gap or under 0.25 eV in r²SCAN. A nearly gapless cell's index can be a fifth from the others'.", "check_against_measurements": {"summary": "Against measurements on chalcogenide films and glasses, this method's mean error, and its root-mean-square error in a change, were: density 3% low and 4% (32 cases, and 1 with no value); Young's modulus 14% low and 20% (32 cases); index 7% high and 11% (18 cases); dielectric constant κ 4% high and 24% (8 cases, and 2 with no value); Tauc gap 22% low and 29% (27 cases). Over amorphous materials of all sorts, they were 1% high and 2% for 50 bond lengths, and 1% high and 13% for 53 coordination numbers. Between like materials the Tauc gap did no better than predicting no change. There were too few cases to judge dielectric constant κ. No formation energy or thermal conductivity was compared.", "properties": {"density": {"bar": "met", "least_change_taken_as_resolved": "10%"}, "Young's modulus": {"bar": "missed, with an error in a change of 20%, against a bar of 13% and 44% for predicting no change", "least_change_taken_as_resolved": "22%"}, "refractive index": {"bar": "missed, with an error in a change of 11%, against a bar of 3.5% and 22% for predicting no change", "least_change_taken_as_resolved": "13%"}, "mean bond length": {"bar": "missed, with an error in a change of 2.7% among films, against a bar of 2% and 22% for predicting no change", "least_change_taken_as_resolved": "4%"}, "mean coordination number": {"bar": "missed, with an error in a change of 13% (15% among films), against a bar of 10% and 69% for predicting no change", "least_change_taken_as_resolved": "17%"}}, "failed": {"Tauc gap, between like materials": "an error in a change of 29%, against a bar of 9% and 24% for predicting no change"}}, "atoms_in_the_cell": {"In": 6, "Se": 94}, "density_g_per_cm3": 4.383, "youngs_modulus_gpa": 13.047, "mean_coordination": 2.18, "mean_bond_length_angstrom": 2.422, "formation_energy_ev_per_atom": 0.006, "bulk_modulus_gpa": 11.336, "shear_modulus_gpa": 4.987, "failures": [], "structure_from_the_learned_potential": {"cubic_cell_side_angstrom": 14.454, "positions_angstrom": {"In": [[11.506, 13.882, 2.996], [11.801, 11.923, 14.414], [11.194, 1.951, 6.004], [8.373, 0.614, 4.018], [8.293, 13.439, 0.479], [9.173, 9.74, 0.749]], "Se": [[3.356, 8.909, 12.995], [14.24, 5.989, 8.305], [7.099, 10.25, 2.319], [9.194, 5.113, 2.977], [11.724, 14.07, 9.319], [11.522, 10.293, 7.6], [6.886, 3.024, 6.866], [1.478, 4.244, 5.74], [0.116, 11.121, 4.021], [11.565, 9.985, 1.65], [1.988, 5.336, 13.431], [4.43, 12.312, 2.292], [6.775, 8.693, 11.95], [1.619, 10.401, 13.594], [3.655, 2.123, 6.15], [5.491, 4.928, 7.496], [5.665, 6.489, 5.718], [10.286, 2.583, 0.358], [5.657, 6.781, 12.695], [2.115, 11.261, 7.521], [3.675, 7.145, 4.69], [13.435, 1.216, 12.381], [0.378, 0.661, 6.773], [2.334, 13.136, 1.567], [5.558, 12.823, 5.666], [13.573, 13.931, 10.783], [0.48, 3.779, 7.794], [5.757, 14.078, 10.597], [0.687, 6.611, 11.893], [4.684, 5.636, 10.875], [14.147, 4.48, 4.234], [6.182, 3.829, 10.831], [9.363, 11.712, 13.352], [7.055, 11.436, 6.784], [5.207, 9.343, 1.265], [0.934, 11.266, 9.54], [9.181, 5.314, 6.669], [5.432, 1.322, 7.545], [14.232, 2.888, 0.79], [8.872, 7.245, 14.383], [9.202, 7.455, 5.796], [6.603, 4.126, 1.16], [4.862, 9.023, 8.818], [2.972, 9.104, 7.317], [3.577, 6.231, 2.514], [12.68, 8.317, 10.735], [5.296, 2.348, 12.492], [8.955, 0.736, 6.504], [8.807, 8.441, 9.025], [2.886, 0.915, 1.005], [14.269, 9.558, 5.752], [9.703, 10.636, 9.024], [8.708, 1.976, 9.916], [11.951, 5.68, 8.615], [10.588, 1.714, 11.35], [14.23, 3.126, 11.261], [11.331, 5.806, 2.38], [11.338, 4.633, 5.916], [11.758, 6.167, 10.976], [13.038, 11.218, 12.231], [5.761, 11.135, 8.754], [5.896, 3.306, 3.227], [1.483, 2.213, 2.305], [2.556, 1.096, 9.993], [9.063, 12.757, 2.885], [4.098, 11.405, 4.46], [5.54, 7.009, 1.515], [2.276, 13.962, 11.787], [10.385, 3.627, 12.685], [11.014, 6.386, 0.067], [2.445, 0.246, 5.551], [4.698, 3.746, 14.247], [13.008, 13.921, 0.954], [5.742, 13.541, 14.264], [10.816, 10.921, 5.472], [14.366, 6.734, 3.538], [12.164, 12.901, 5.314], [12.432, 9.044, 12.992], [1.643, 9.818, 2.754], [13.543, 1.26, 4.884], [2.778, 11.896, 10.916], [2.411, 7.954, 11.059], [0.507, 9.16, 0.775], [12.818, 8.02, 4.767], [0.271, 5.161, 0.576], [8.246, 1.518, 0.024], [2.106, 2.849, 11.487], [12.457, 1.623, 8.355], [7.863, 14.288, 9.58], [10.558, 1.892, 3.259], [8.305, 7.165, 3.583], [8.896, 7.837, 11.263], [5.882, 12.399, 12.234], [5.992, 0.978, 3.131]]}}, "structure_relaxed_by_dft": {"cubic_cell_side_angstrom": 14.539, "positions_angstrom": {"In": [[11.701, 13.985, 3.205], [12.046, 11.858, 0.304], [11.282, 2.183, 6.08], [8.634, 0.807, 4.005], [8.443, 13.507, 0.582], [9.294, 9.738, 0.609]], "Se": [[3.126, 8.353, 12.894], [14.139, 6.75, 8.007], [7.228, 10.398, 2.102], [9.848, 5.202, 2.604], [11.553, 0.155, 9.043], [11.692, 10.386, 7.799], [6.303, 3.627, 6.968], [2.107, 4.837, 6.348], [0.087, 11.154, 4.018], [11.654, 9.713, 1.632], [1.892, 4.993, 13.441], [4.594, 12.527, 2.652], [6.548, 8.432, 11.529], [1.495, 10.067, 13.735], [3.661, 1.372, 5.61], [5.51, 5.885, 7.306], [5.803, 7.119, 5.331], [10.806, 2.327, 0.07], [5.47, 6.596, 12.446], [2.007, 11.167, 7.552], [3.803, 7.716, 4.24], [13.191, 0.525, 12.358], [0.327, 1.122, 7.425], [2.529, 13.362, 1.854], [5.698, 13.253, 6.204], [13.299, 13.798, 10.348], [1.178, 5.072, 8.51], [5.677, 13.968, 10.69], [0.433, 6.048, 11.915], [4.356, 5.265, 10.748], [0.237, 4.491, 4.995], [5.899, 3.503, 10.886], [9.733, 11.926, 13.494], [6.968, 11.596, 7.262], [5.461, 9.677, 0.725], [0.821, 11.005, 9.553], [9.233, 5.427, 6.249], [4.639, 2.194, 7.664], [14.474, 3.062, 1.433], [8.857, 7.325, 14.086], [9.292, 7.577, 5.394], [6.83, 4.366, 1.013], [4.615, 8.901, 8.838], [2.854, 9.02, 7.194], [3.715, 6.582, 2.188], [12.873, 8.275, 10.689], [5.248, 2.216, 12.817], [8.941, 1.192, 6.533], [8.683, 8.553, 8.677], [3.025, 1.041, 1.251], [14.33, 9.55, 5.727], [9.823, 10.586, 9.184], [8.411, 1.829, 10.034], [12.073, 5.692, 8.152], [10.068, 1.054, 11.52], [14.045, 2.605, 11.717], [11.775, 5.95, 1.578], [11.493, 4.886, 5.731], [11.608, 6.359, 10.789], [13.535, 11.09, 12.64], [5.441, 11.071, 9.018], [6.359, 3.622, 3.167], [1.786, 2.376, 2.725], [2.316, 0.572, 10.469], [9.263, 12.895, 3.062], [4.271, 11.882, 4.894], [5.666, 7.349, 1.083], [1.973, 13.417, 12.138], [10.545, 3.173, 12.399], [10.961, 6.339, 13.862], [2.19, 14.455, 6.655], [4.793, 3.846, 14.414], [13.387, 13.779, 1.286], [5.891, 13.449, 14.411], [10.911, 11.297, 5.78], [14.473, 6.516, 3.756], [12.41, 13.193, 5.621], [12.283, 9.155, 12.842], [1.752, 10.106, 2.742], [13.717, 1.328, 5.371], [2.623, 11.487, 11.066], [2.03, 7.628, 11.023], [0.69, 8.88, 1.028], [12.913, 7.95, 4.758], [0.596, 5.234, 0.866], [8.633, 1.581, 0.464], [1.866, 2.284, 12.001], [12.119, 2.381, 8.677], [7.589, 14.291, 9.343], [10.952, 1.978, 3.313], [8.667, 7.157, 3.114], [8.701, 7.547, 10.764], [6.011, 12.318, 12.365], [6.267, 1.265, 3.065]]}}, "run_times": ["melt and quench on a learned NEP in LAMMPS, and an anneal on PET-MAD-S 1.6, 6 runs (100 atoms): 902 to 1,601 s each on 4 vCPUs (AMD EPYC).", "r²SCAN+rVV10 relaxation in VASP, 6 runs (100 atoms): 1,055 to 3,734 s each on 16 vCPUs (AMD EPYC, Intel Xeon).", "a step, with no result, 4 runs: 91 to 135 s each on 16 vCPUs (AMD EPYC, Intel Xeon).", "r²SCAN+rVV10 elastic constants in VASP, 6 runs (100 atoms): 705 to 1,357 s each on 16 vCPUs (AMD EPYC, Intel Xeon).", "HSE06 levels in VASP, 4 runs (100 atoms): 180 to 269 s each on 16 vCPUs (AMD EPYC, Intel Xeon).", "r²SCAN optical spectrum in VASP, 4 runs (100 atoms): 399 to 576 s each on 16 vCPUs (AMD EPYC, Intel Xeon)."]}